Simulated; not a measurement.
{"formula": "ScN", "space_group": "Fm-3m", "property": "shifts of the vibrations at Γ with pressure", "method": {"name": "harmonic modes at Γ, from force constants by perturbation theory in r²SCAN, in cells with 1% less and more volume, with the shape and atoms relaxed", "program": "The DFT code, with our own scripts for the modes and their slopes", "known_error": "In our tests on 14 insulators without moments, half of 62 measured slopes, all under 10 cm⁻¹ per GPa, were met within 0.4, and nine in ten within 1.1."}, "notes": ["A Grüneisen parameter is −d ln ν/d ln V, and a slope is that times the frequency over the bulk modulus, both at zero pressure and 0 K.", "Polar modes are taken at their transverse frequencies.", "In our tests, two codes' Grüneisen parameters differed by up to 0.15 for lines above 170 cm⁻¹, and mostly by up to 0.4 for those from 90 to 150, and none under 90 was compared."], "caution": "The crystal's structure or ground state is in some doubt; see the notes after the results.", "values": {"highest_mode_slope_cm-1_per_GPa": 4.2, "highest_mode_gruneisen_parameter": 3.02, "least_gruneisen_parameter_of_modes_from_50_cm-1": 3.02, "modes": [{"frequency_cm-1": 297, "symmetry": "T1u", "allowed_in": "infrared", "gruneisen_parameter": 3.02, "slope_cm-1_per_GPa": 4.2, "kinetic_energy_and_motion": "N 76%, Sc 24%"}], "bulk_modulus_GPa": 213}, "measured": ["Measured: bulk modulus 221 GPa (powder, synchrotron XRD in a diamond anvil cell to 53.9 GPa)."], "structure": {"cell": {"a": 4.498}, "sites": [["Sc", "4a", 0, 0, 0], ["N", "4b", 0.5, 0.5, 0.5]], "relaxed_in": "r²SCAN", "starting_structure": "a measured one from the Crystallography Open Database"}, "ground_state": {"method": "r²SCAN", "program": "dft", "energy_above_hull_meV_per_atom": 0, "magnetic_order": "none"}, "notes_on_the_results": {"notes": ["A separate calculation of its harmonic spectrum, by frozen waves, found no imaginary mode at its own wavevectors.", "The remaining notes are on the crystal's structure and ground state.", "In r²SCAN, a gap as narrow as this crystal's is often half the real one, or less."]}, "run_times": {"this_property": ["r²SCAN relaxation in a fixed cell, 3 runs (2 atoms, 12×12×12 k-mesh, 1 step): 3 s each on 4 vCPUs (AMD EPYC), summing to 9 s.", "r²SCAN DFPT Γ-point phonons with their ground state, 3 runs (2 atoms, 10×10×10 k-mesh): 4 s each on 4 vCPUs (AMD EPYC), summing to 12 s.", "Together these used 84 vCPU-seconds."]}}